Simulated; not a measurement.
{"formula": "TlAg2IrBr8", "space_group": "P2/m", "property": "one free layer's structure and bands, and the energy to peel it off the crystal", "method": {"name": "r²SCAN+rVV10, with HSE06 for the gap that is marked so", "program": "dft", "known_error": "In our tests its exfoliation energies lay within the wide scatter of measurements for three crystals and 35% under the one measurement for a fourth, the gaps of 11 monolayers were on average a fifth narrower than tunnelling spectra give on a substrate (which itself narrows them), and the ionisation energies of three dichalcogenides were within 0.15 eV of the usual values on a substrate, so that with the narrow gaps their affinities came out 0.4 to 0.6 eV too large, while wide-gap BN's ionisation energy was 1.5 eV too small. Those tests were all without HSE06."}, "notes": ["The layer's other figures leave out spin–orbit coupling.", "The shortest contact between the crystal's layers is Br–Br.", "The layer was relaxed with about 14 Å of vacuum between its images, keeping its symmetry, and wasn't tested for distortions or unstable vibrations. Its cell is converged to about 0.3% by its stress, with any steps made between relaxations in fixed cells.", "The space group and the ground state are the bulk crystal's, as are the sizes of the errors in the later notes, though their warnings about the method hold for the layer too.", "The remaining notes are on the crystal's structure and ground state.", "r²SCAN+rVV10 puts Cu's and Ag's filled d levels too high, so such a compound's gap is typically 1 to 2 eV too narrow, and can close."], "caution": "Some of these results are doubtful; see the notes after them.", "structure": {"free_layer": {"layer_group_in_its_standard_setting": "p2/m11", "cell": {"a": 7.003, "b": 7.945, "gamma": 90.0}, "columns": ["element", "x", "y", "height_Å"], "atoms": [["Tl", 0.0, 0.5, 0.0], ["Ag", 0.5, 0.2483, 0.0], ["Ag", 0.5, 0.7517, 0.0], ["Ir", 0.0, 0.0, 0.0], ["Br", 0.3219, 0.5, -1.539], ["Br", 0.8599, 0.2187, -1.481], ["Br", 0.8599, 0.7813, -1.481], ["Br", 0.294, 0.0, -1.419], ["Br", 0.706, 0.0, 1.419], ["Br", 0.1401, 0.2187, 1.481], ["Br", 0.1401, 0.7813, 1.481], ["Br", 0.6781, 0.5, 1.539]], "relaxed_in": "r²SCAN+rVV10"}, "bulk_crystal": {"cell": {"a": 5.963, "b": 7.942, "c": 6.965, "beta": 92.12}, "sites": [["Tl", "1a", 0, 0, 0], ["Ag", "2k", 0, 0.2448, 0.5], ["Ir", "1b", 0, 0.5, 0], ["Br", "2m", 0.2732, 0, 0.6821], ["Br", "2n", 0.2352, 0.5, 0.7101], ["Br", "4o", 0.2451, 0.2802, 0.1504]], "relaxed_in": "r²SCAN+rVV10", "starting_structure": "a calculated one from the Alexandria database"}}, "values": {"exfoliation_energy_meV_per_Å2": 15.1, "exfoliation_energy_meV_per_atom": 70, "layer_band_gap_eV": 0.54, "layer_gap_is_direct": true, "layer_valence_top_at": "Γ", "layer_conduction_bottom_at": "Γ", "layer_band_gap_hse06_eV": 1.26, "layer_band_gap_with_spin_orbit_eV": 0.61, "layer_ionisation_energy_eV": 5.86, "layer_electron_affinity_eV": 5.32, "layer_magnetic_order": "none", "layer_thickness_between_outermost_nuclei_Å": 3.08, "layer_strain_when_freed_percent": {"least": 0.0, "greatest": 0.5}, "layer_spacing_in_the_crystal_Å": 5.96, "shortest_contact_between_layers_Å": 3.66}, "ground_state": {"method": "r²SCAN+rVV10", "program": "dft", "energy_above_hull_meV_per_atom": 1, "magnetic_order": "none"}, "notes_on_the_results": {"notes": ["Where the edges lie is less sure than the gap, since other valleys may come close.", "In HSE06, by the DFT code, at the same positions and without spin–orbit coupling, the layer's gap is 1.26 eV, direct or nearly so. The crystal's gap in HSE06 is 1.04 eV.", "In the DFT code's r²SCAN+rVV10, the layer's gap is 0.61 eV with spin–orbit coupling and 0.54 eV without. The gaps alone don't show whether it has inverted the bands."]}, "run_times": {"this_property": ["r²SCAN+rVV10 single point, 8 runs (12 atoms, 140 k-points): 6 to 22 s each on 16 vCPUs, summing to 81 s.", "r²SCAN+rVV10 single point, 3 runs (12 atoms): from 29 s (20 k-points, cell with vacuum) to 48 s (18 k-points) on 4 vCPUs (Intel Xeon), summing to 1.8 min.", "r²SCAN+rVV10 relaxation in a fixed cell, 4 runs (12 atoms, 20 k-points, cell with vacuum): from 7 s (5 steps) to 14 s (4 steps) on 16 vCPUs, summing to 42 s.", "r²SCAN+rVV10 single point with band energies, 4 runs (12 atoms, 20 k-points, cell with vacuum): from 8 s (bands at 20 k-points) to 35 s (bands at 58 k-points) on 16 vCPUs, summing to 85 s.", "HSE06 single point with band energies (12 atoms, 8 k-points, bands at 1 k-point, cell with vacuum): 12 s on 32 vCPUs (AMD EPYC).", "HSE06 single point with band energies (12 atoms, 54 k-points, bands at 4 k-points): 27 s on 16 vCPUs (Intel Xeon).", "r²SCAN+rVV10+SOC single point with band energies, 2 runs (12 atoms, 18 k-points): 19 s (bands at 11 k-points) and 36 s (with a search for the band edges over many further k-points) on 16 vCPUs (Intel Xeon).", "Together these used 91 vCPU-minutes."]}}